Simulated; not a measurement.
{"guest": "P", "face": "Mo₃Si(110)", "about": "P in place of Mo, from the face inwards. That bears on whether it gathers at the face of a growing film of Mo3Si, or is buried in it. The face was cut from the crystal with a = 4.89 Å, with Si outermost.", "method": "Plane-wave PAW DFT in VASP 6.6.1, with its usual datasets at 450 eV. rev-vdW-DF2 made the structures, from the proposals of the learned potential PET-MAD. RPBE, BEEF-vdW and r²SCAN+rVV10 are single points on those, with all lengths scaled to each one's own lattice. The face is an ideal one, in a small cell with no other defect, and energies are electronic unless they say otherwise. The slab is Mo36Si16, 10.1 Å thick with its lowest 16 atoms held, in a cell of 0.68 nm² by 23.9 Å. Its k-mesh is 3×3 for structures and 4×4 shifted for energies, which are extrapolated from a Gaussian smearing of 0.2 eV, and have a dipole correction. The slab's runs have no spin, and each state was tested for a magnet from one start in rev-vdW-DF2. Against rev-vdW-DF2's, lengths are +0.8% in RPBE, +0.4% in BEEF-vdW, -0.2% in r²SCAN+rVV10. The guest is counted from PH3 less 3/2 H2, in the gas, and the atom that it replaces from solid Mo, which needn't be in equilibrium with this compound.", "search": "One Mo atom was replaced in each of 4 of its planes. At each site, PET-MAD relaxed 32 starts up to 1.5 Å off the site, and DFT the lowest one or two that stayed within 2.4 Å of it and left the other atoms on theirs. Any structure in which whole planes of the film had slid was set aside, even if lower, since these values are for the unfaulted film. The guest may be lower between the atoms, on top of the face, or where a neighbour has filled the site, none of which is sought here, and nor is any barrier.", "known_errors": ["Our check against measurements, mostly quoted ones, had only lone atoms in pure metals, with no halogen and only two on a lattice site. It added the interstitials' zero-point energies. For the deepest H's energy against the enthalpy of solution in the bulk, in 14 cases (H), rev-vdW-DF2 was off by a mean 0.11 eV (24% of their mean size), and by 21% in the changes between them, which met our mark. The first figure is 42% in RPBE, 52% in BEEF-vdW and 23% in r²SCAN+rVV10. For the face's state against the deepest, beside the enthalpy of segregation, in 15 cases (C, S, Si and H), rev-vdW-DF2 was off by a mean 0.29 eV (23% of their mean size), and by 56% in the changes between them, which missed our mark. The first figure is 25% in RPBE, 25% in BEEF-vdW and 30% in r²SCAN+rVV10. Those on a lattice site were off by 0.70 eV (50%) and 0.75 eV (79%), against measurements that we had marked beforehand as weak.", "In random samples, the differences between a case's states and tops moved by a mean 0.01 eV (1% of their mean size) and at most 0.10 eV, in 174 cases, with two more k-points each way in rev-vdW-DF2. Lone atoms' formation energies then moved by a mean 0.01 eV (1% of their mean size) and at most 0.14 eV, in 171 cases. The Bader charges' grid wasn't tested.", "Our DFT code, a second code with its own datasets, differed on the energies between states and tops by a mean 0.02 eV (1% of their mean size) and at most 0.14 eV, in 122 cases, and in r²SCAN+rVV10 by a mean 0.02 eV (1% of their mean size) and at most 0.15 eV, in 122 cases. It didn't repeat the formation energies.", "On lattice sites, a larger slab moved those differences in rev-vdW-DF2 by a mean 0.11 eV (13% of their mean size) and at most 0.53 eV, in 18 cases, and the formation energies by a mean 0.09 eV (5% of their mean size) and at most 0.59 eV, in 20 cases.", "Between the atoms, a larger slab moved those differences in rev-vdW-DF2 by a mean 0.08 eV (4% of their mean size) and at most 0.37 eV, in 9 cases, and the formation energies by a mean 0.05 eV (4% of their mean size) and at most 0.20 eV, in 9 cases.", "With three times the starts, on the same potential, 1 of 119 states and 1 of 15 tops were new or over 0.05 eV lower."], "sites": [{"site_under_the_outermost_atoms_Å": 0.6, "the_guest_lies": "beside or over the vacancy, rather than in it", "formation_energy_eV": {"rev-vdW-DF2": 0.38, "RPBE": 0.87, "BEEF-vdW": 0.62, "r²SCAN+rVV10": 0.69, "range": "0.49 eV, 77% of their mean size", "signs": "agree"}, "energy_over_that_at_4.1_Å_eV": {"rev-vdW-DF2": -0.28, "RPBE": -0.26, "BEEF-vdW": -0.23, "r²SCAN+rVV10": -0.32, "range": "0.09 eV, 33% of their mean size", "signs": "agree"}, "in_rev-vdW-DF2": {"move_off_the_site_Å": 2.26, "height_over_the_clean_face's_outermost_atoms_Å": 0.54, "nearest_neighbours_Å": {"Si": [2.34, 2.76, 2.76], "Mo": [2.54, 2.54]}, "bader_charge_e": -0.68, "largest_move_of_a_film_atom_Å": 0.11, "it_and_its_neighbours_Å": "P 0.00 0.00 0.54; Si 1.87 -1.33 0.09; Mo -0.27 -1.33 -1.61; Mo 1.17 0.70 -1.61; Si -2.42 -1.18 -0.04; Si 0.30 2.68 -0.04"}}, {"site_under_the_outermost_atoms_Å": 1.5, "the_guest_lies": "beside or over the vacancy, rather than in it", "formation_energy_eV": {"rev-vdW-DF2": -0.09, "RPBE": 0.42, "BEEF-vdW": 0.15, "r²SCAN+rVV10": 0.16, "range": "0.51 eV, 249% of their mean size", "signs": "differ"}, "energy_over_that_at_4.1_Å_eV": {"rev-vdW-DF2": -0.74, "RPBE": -0.71, "BEEF-vdW": -0.71, "r²SCAN+rVV10": -0.84, "range": "0.13 eV, 17% of their mean size", "signs": "agree"}, "in_rev-vdW-DF2": {"move_off_the_site_Å": 0.98, "height_over_the_clean_face's_outermost_atoms_Å": -0.55, "nearest_neighbours_Å": {"Si": [2.37, 2.37], "Mo": [2.46, 2.46, 2.83, 2.84]}, "bader_charge_e": -0.85, "largest_move_of_a_film_atom_Å": 0.2, "it_and_its_neighbours_Å": "P 0.00 0.00 -0.55; Si 0.82 -2.15 0.04; Si -0.82 2.15 0.04; Mo -1.30 -1.84 -1.55; Mo 1.30 1.84 -1.55; Mo 2.79 -0.48 -0.58; Mo -2.79 0.48 -0.58"}}, {"site_under_the_outermost_atoms_Å": 2.4, "the_guest_lies": "in the site", "formation_energy_eV": {"rev-vdW-DF2": 0.64, "RPBE": 1.11, "BEEF-vdW": 0.83, "r²SCAN+rVV10": 0.98, "range": "0.47 eV, 53% of their mean size", "signs": "agree"}, "energy_over_that_at_4.1_Å_eV": {"rev-vdW-DF2": -0.02, "RPBE": -0.02, "BEEF-vdW": -0.03, "r²SCAN+rVV10": -0.02, "range": "0.01 eV, of values near zero", "signs": "too near zero to tell"}, "in_rev-vdW-DF2": {"move_off_the_site_Å": 0.46, "height_over_the_clean_face's_outermost_atoms_Å": -2.73, "nearest_neighbours_Å": {"Mo": [2.35, 2.39, 2.62, 2.62, 2.73, 2.73], "Si": [2.39, 2.63, 2.85, 2.85]}, "bader_charge_e": -0.83, "largest_move_of_a_film_atom_Å": 0.38, "it_and_its_neighbours_Å": "P 0.00 0.00 -2.73; Mo 1.05 -0.75 -0.77; Si 1.90 -1.34 -3.31; Mo -1.67 1.18 -3.97; Mo 1.10 0.73 -4.99; Mo -0.32 -1.28 -4.99; Si -0.97 0.69 -0.38; Mo 2.36 1.33 -2.40; Mo -0.47 -2.67 -2.40; Si 0.33 2.79 -3.22; Si -2.52 -1.24 -3.22"}}, {"site_under_the_outermost_atoms_Å": 4.1, "the_guest_lies": "in the site", "formation_energy_eV": {"rev-vdW-DF2": 0.65, "RPBE": 1.13, "BEEF-vdW": 0.85, "r²SCAN+rVV10": 1.0, "range": "0.48 eV, 53% of their mean size", "signs": "agree"}, "in_rev-vdW-DF2": {"move_off_the_site_Å": 0.58, "height_over_the_clean_face's_outermost_atoms_Å": -4.07, "nearest_neighbours_Å": {"Mo": [2.35, 2.38, 2.59, 2.59, 2.74, 2.83], "Si": [2.42, 2.8]}, "bader_charge_e": -0.79, "largest_move_of_a_film_atom_Å": 0.23, "it_and_its_neighbours_Å": "P 0.00 0.00 -4.07; Mo -1.62 0.44 -5.71; Mo 1.05 -1.47 -2.52; Si 1.93 1.17 -3.19; Mo -0.32 2.57 -4.09; Mo 1.12 1.55 -5.82; Mo -0.37 1.09 -1.59; Si -2.47 1.01 -3.23; Mo 2.50 -0.97 -4.99"}}], "run_times": ["rev-vdW-DF2 single points on a crystal at several volumes in VASP, 2 runs (1 to 8 atoms): 353 to 710 s each on 16 vCPUs (AMD EPYC).", "RPBE single points on a crystal at several volumes in VASP, 2 runs (1 to 8 atoms): 25 to 120 s each on 16 vCPUs (AMD EPYC).", "BEEF-vdW single points on a crystal at several volumes in VASP, 2 runs (1 to 8 atoms): 420 to 517 s each on 16 vCPUs (AMD EPYC, Intel Xeon).", "r²SCAN+rVV10 single points on a crystal at several volumes in VASP, 2 runs (1 to 8 atoms): 94 to 455 s each on 16 vCPUs (AMD EPYC).", "a search with the learned potential PET-MAD, 5 runs (52 atoms): 41 to 72 s each on 16 vCPUs (AMD EPYC).", "rev-vdW-DF2 relaxation of a slab in VASP, with the learned potential PET-MAD choosing the steps, 9 runs (52 atoms): 632 to 2,157 s each on 16 vCPUs (AMD EPYC, Intel Xeon).", "rev-vdW-DF2 single point on a slab in VASP, with Bader's charges by critic2, 7 runs (52 atoms): 520 to 853 s each on 16 vCPUs (AMD EPYC).", "RPBE, BEEF-vdW and r²SCAN+rVV10 single points on a slab in VASP, 5 runs (52 atoms): 1,754 to 2,990 s each on 16 vCPUs (AMD EPYC, Intel Xeon).", "rev-vdW-DF2 test for spin in VASP, 5 runs (52 atoms): 1,137 to 5,603 s each on 16 vCPUs (AMD EPYC, Intel Xeon).", "rev-vdW-DF2 relaxation of a molecule, and its single points in four functionals, in VASP, 2 runs (2 to 4 atoms): 132 to 197 s each on 16 vCPUs (AMD EPYC)."]}